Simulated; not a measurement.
{"formula": "LaMg5Cu2", "space_group": "Immm", "property": "optical response and colour of a metal", "method": {"name": "r²SCAN", "program": "dft", "known_error": "In our tests on 21 metals, its reflectance near 633 nm missed the measured one by 4 percentage points in the median, but by 19 to 28 in copper, TiN and AuAl₂, and in an earlier test by 38 in VN."}, "notes": ["The spectrum is that of independent particles, without local fields or spin–orbit coupling. The free electrons' damping isn't calculated, but taken as 0.1 eV. The transitions between bands are smeared by 0.1 eV, and their lifetimes, which would smooth peaks and dips, are left out.", "A reflectance is a flat surface's at normal incidence, and the colour is that of its mirror reflection in daylight. They and ε are means over polarisations. The film is free-standing and has that mean ε, and the sunlight is AM1.5G. The sphere is far smaller than the wavelength, and a value for a range is a mean over photon energy. The dip is the lowest clear local minimum from 390 to 750 nm, and its place is only rough.", "r²SCAN puts the filled d bands of Cu too high, so any transitions from them begin too low, in a true metal by some tenths of an eV. r²SCAN misplaces the f levels of La, so the transitions from or to them are unreliable.", "The lowest plasmon is taken as the first energy at which ε₁ rises through zero with an ε₂ under 2, or under 5 if that zero is sharp. The strongest peak of energy loss can lie far higher. Over 8 eV ε₁ often grazes zero, so the plasmon can be many eV wide, and another zero could have counted. Its energy hasn't been tested against measurement."], "structure": {"cell": {"a": 4.218, "b": 8.088, "c": 10.203}, "sites": [["La", "2a", 0, 0, 0], ["Mg", "2d", 0.5, 0, 0.5], ["Mg", "8l", 0, 0.1877, 0.3408], ["Cu", "4j", 0.5, 0, 0.2391]], "relaxed_in": "r²SCAN", "starting_structure": "a calculated one from the Alexandria database"}, "values": {"unscreened_plasma_energy_of_free_electrons_eV": 5.14, "least_unscreened_plasma_energy_over_polarisations_eV": 4.47, "polarisation_of_plasmon_and_onset": "along a", "lowest_plasmon_eV": 10.88, "interband_onset_eV": null, "reflectance_percent": {"450 nm": 57, "550 nm": 72, "633 nm": 74, "650 nm": 74}, "permittivity_at_633_nm": {"ε1": -16, "ε2": 15}, "dip_in_reflectance": {"wavelength_nm": 400, "reflectance_percent": 55}, "interband_ε2": {"0.5 eV": 86, "0.75 eV": 52, "1 eV": 31, "1.25 eV": 27, "1.5 eV": 24, "2 eV": 14, "3 eV": 8.4, "5 eV": 3.0}, "plasmonic_quality_−ε1/ε2_at_633_nm": 1.0, "colour_CIELAB": {"L*": 88, "a*": -2, "b*": 11, "C*": 12}, "sunlight_absorbed_by_an_opaque_piece_percent": 28, "daylight_through_a_10_nm_film_percent": 32, "width_of_hyperbolic_range_eV": 0.0, "absorption_of_a_small_sphere_in_water_um2_per_um3": {"400 to 700 nm": 22, "700 to 1350 nm": 3.9}, "mean_interband_ε2_from_800_to_2500_nm": 39}, "ground_state": {"method": "r²SCAN", "program": "dft", "energy_above_hull_meV_per_atom": 25, "magnetic_order": "none"}, "notes_on_the_results": {"notes": ["The free electrons' plasma energy is 5.14 eV (5.8 along a, 4.5 along b and 5.1 along c). The plasmon is given for light polarised along a, where the crystal conducts best. With the transitions between bands, the lowest plasmon lies at 10.88 eV, where that polarisation's ε₁ rises through zero and ε₂, with the free electrons' part, is 0.41.", "For light polarised along a, the ε₂ of the transitions between bands is already over 1 at 0.3 eV, the lowest energy that is looked at, so no onset is given. A clear window, in which it stays under 1 just above the plasmon, is looked for only where the plasmon lies under 5 eV.", "At 633 nm, depending on the polarisation, it reflects 76% along a, 71% along b and 76% along c, a contrast of 6 points by the unrounded values.", "The absorption of a small sphere of it in water has no strong, clear peak between 0.5 and 5 eV, but rises to 167 μm² per μm³ by 5 eV. The sphere's plasmon needs ε₁ near −3.5 and a small ε₂."]}, "run_times": {"this_property": ["r²SCAN single point with independent-particle optics (8 atoms, 360 k-points, 114 bands, k·p interpolation between the k-points): 2.0 min on 4 vCPUs (AMD EPYC)."]}}